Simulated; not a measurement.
{"formula": "CaS", "space_group": "Fm-3m", "property": "point defect", "of": {"defect": "interstitial S"}, "method": {"name": "HSE06 supercell at one k-point, with the atoms held where r²SCAN left them after a search in PBEsol, and corrected for its size", "program": "VASP 6.6.1, with our DFT code for the band gap and the permittivities, and pydefect 0.10.1 for the correction", "known_error": "This sort of defect wasn't checked systematically, but donors' levels deeper than 0.1 eV were 0.3 eV from measured ones on average, and anion vacancies' 0.5 eV."}, "notes": ["VASP then ran HSE06 on six of the defect's structures and on the perfect cell, with the atoms held. Those are the states that were stable in r²SCAN or might become so, and the hybrid hasn't tested any other charge. The valence-band top is the perfect cell's highest level, moved by r²SCAN's step from its k-point to the true top, and the gap of 3.4 eV is HSE06's by our DFT code.", "Each charge's spin was chosen at a k-point that splits degenerate levels, and in PBEsol unless another came close there, so a higher one may be the true one. Only the nearest neighbours are listed, so longer bonds may be left out.", "The remaining notes are on the crystal's structure and ground state.", "The gap in r²SCAN is typically 20 to 30% too narrow, by our tests."], "caution": "Some of these results are doubtful; see the notes after them.", "values": {"host_band_gap_eV": 3.42, "stable_charges": [1, 0], "transition_levels": [{"charges": "+1/0", "above_valence_band_eV": 0.38, "below_conduction_band_eV": 3.04}]}, "structure": {"cell": {"a": 5.696}, "sites": [["Ca", "4a", 0, 0, 0], ["S", "4b", 0.5, 0.5, 0.5]], "relaxed_in": "r²SCAN", "starting_structure": "a measured one from the Crystallography Open Database"}, "ground_state": {"method": "r²SCAN", "program": "our DFT code", "energy_above_hull_meV_per_atom": 0, "magnetic_order": "none"}, "notes_on_the_results": {"notes": ["Charges from +2 to −2 were calculated, in a supercell of 54 atoms whose images lie 12.1 Å apart. There, at one mean-value k-point, away from Γ, VASP relaxed 13 defect structures with PBEsol, and then, with r²SCAN, the best at each charge that the defect held. A relaxation stops, often at its first step in the second functional, once it is predicted to gain under 4 meV more in the first or 8 meV in the second, and that gain is counted. One that runs out of steps may have up to 50 meV left. The size correction (after Kumagai and Oba) uses a static permittivity of 10.8.", "As the Fermi level rises through the gap, the defect's charge goes from +1 to 0. (+1/0) lies 0.38 eV above the valence-band top and 3.04 eV below the conduction-band bottom. No negative state was found to be stable in the gap (though the crossing (0/−2) lies only 0.14 eV inside the conduction band).", "Counting from the valence-band top, the study from r²SCAN's energies, in the same gap, has (+1/0) at 0.47 eV.", "At a charge of 0, it has 1 S at 2.07 Å, and one S atom has moved 1.0 Å away from it. At a charge of +1, with one unpaired electron and 67% of the atoms' spin on two S, it has 1 S at 2.00 Å, and one S atom has moved 1.0 Å away from it.", "HSE06 often makes so wide a gap too narrow, by a few tenths of an eV or, in the widest, by over 2 eV, so levels may lie further from one edge or both than is given, and one just inside the true gap may be missed."]}, "run_times": {"this_property": ["Our DFT code, r²SCAN single point (2 atoms, 6×6×6 k-mesh): 4 s on 4 vCPUs (AMD EPYC).", "Our DFT code, HSE06 single point (2 atoms, 6×6×6 k-mesh): 4 s on 16 vCPUs (AMD EPYC).", "Our DFT code, r²SCAN single point with band energies (2 atoms, 7×7×7 k-mesh, bands at 4 k-points): 4 s on 4 vCPUs (AMD EPYC).", "Our DFT code, r²SCAN DFPT Γ-point phonons, permittivity and Born charges with their ground state (2 atoms, 6×6×6 k-mesh, further k-points of its own for the field's response): 8 s on 4 vCPUs (AMD EPYC).", "pydefect, finite-size charge corrections, 25 runs: 1 to 3 s each on 4 vCPUs (AMD EPYC), summing to 54 s.", "Its runs, timed or not, include those on the perfect crystal, and the semilocal search for the defect's structures."]}}